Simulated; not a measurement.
{"formula": "Sr2Ag4InGa3", "space_group": "P-4m2", "property": "plasma frequency and Fermi velocity", "method": {"name": "r²SCAN", "program": "The DFT code and BoltzTraP2 26.3.1", "known_error": "In our tests on 28 metals, its plasma frequencies missed the measured ones by 13% in the median and were mostly too high, most of all in the magnets Fe and FeSn, at 1.7 and 2.6 times the measured."}, "notes": ["BoltzTraP2 interpolated the bands from 1507 irreducible k-points. The sums over the Fermi surface are at 300 K, without spin–orbit coupling. The plasma frequency is Drude's, unscreened. All electrons are taken to have one mean free path λ, which isn't calculated. Correlations that make electrons heavier are left out."], "structure": {"cell": {"a": 4.518, "c": 11.101}, "sites": [["Sr", "2g", 0, 0.5, 0.2428], ["Ag", "1a", 0, 0, 0], ["Ag", "1b", 0.5, 0.5, 0], ["Ag", "2g", 0, 0.5, 0.6453], ["In", "1c", 0.5, 0.5, 0.5], ["Ga", "1d", 0, 0, 0.5], ["Ga", "2g", 0, 0.5, 0.8793]], "relaxed_in": "r²SCAN", "starting_structure": "a calculated one from the Alexandria database"}, "values": {"plasma_frequency_eV": 5.12, "rms_fermi_velocity_1e5_m_per_s": 7.2, "resistivity_times_mean_free_path_1e-16_ohm_m2": 14.0, "lowest_plasma_frequency_eV": 2.97, "highest_plasma_frequency_eV": 5.91, "resistivity_times_mean_free_path_along_best_axis_1e-16_ohm_m2": 10.6, "resistivity_times_mean_free_path_along_worst_axis_1e-16_ohm_m2": 40.7}, "ground_state": {"method": "r²SCAN", "program": "dft", "energy_above_hull_meV_per_atom": 45, "magnetic_order": "none"}, "notes_on_the_results": {"notes": ["The plasma frequency is 5.91 eV in the ab plane and 2.97 along c, with a root mean square of 5.12. On their own k-mesh, these sums have 0.44 states per eV and atom at the Fermi level.", "The resistivity times λ is 10.6 × 10⁻¹⁶ Ω m² in the ab plane and 40.7 along c, with a harmonic mean of 14.0."]}, "run_times": {"this_property": ["r²SCAN single point with band energies (10 atoms, 196 k-points, bands at 42 k-points): 37 s on 4 vCPUs (AMD EPYC).", "r²SCAN single point with band energies, 9 runs (10 atoms, 196 k-points): from 15 s (bands at 105 k-points) to 43 s (bands at 320 k-points) on 16 vCPUs (AMD EPYC), summing to 4.8 min.", "BoltzTraP2, band interpolation and Boltzmann transport, 5 runs (10 atoms): from 6 s (9 bands, 105 irreducible k-points) to 22 s (9 bands, 1,507 irreducible k-points) on 4 vCPUs (AMD EPYC), summing to 57 s.", "Together these used 83 vCPU-minutes."]}}